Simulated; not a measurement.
{"material": "monolayer ZrSe₂ on Sn(100)", "family": "contacts to monolayer semiconductors", "design": {"channel": "ZrSe2", "contact": "Sn", "face": null}, "system": "monolayer ZrSe₂ on Sn(100)", "channel": "ZrSe₂", "contact": "Sn", "contact_structure": "white tin", "contact_face": "(100)", "method": "One unstrained sheet on a slab of the contact, relaxed in r²SCAN+rVV10 by our DFT code, with 0.1 eV of Gaussian smearing, from a structure that the learned potential PET-MAD had chosen and relaxed. The free sheet's HSE06 band edges, with spin–orbit shifts from r²SCAN in VASP, are placed by the electrostatic potential at the sheet's innermost atoms. The values are the cells' weighted mean.", "check_against_measurements": {"summary": "Against published spectra of 18 monolayers on clean conductors (such as those of Bruix et al.), hole barriers were 0.20 eV off (root mean square, and 0.64 at worst), and the change from one channel to another 0.13 eV off, while three monolayer transistors' electron barriers (Xing et al. and Liu et al.) were 0.16 to 0.63 eV under the calculated ones. The change from one contact to another is much less sure: in those spectra it was 0.23 eV off, no better than predicting no change (0.20), and in devices, mostly of thicker flakes that were calculated as one sheet, it was 0.34 eV off against 0.42, a gain that rests on one laboratory's series, with only 5 of 14 large calculated changes measured at half their size or more. One more measured contact gave no result, as its relaxation didn't settle. A later comparison, with one spectrum each of MoSSe, WSSe, PtTe₂, phosphorene, arsenene and PbI₂ (such as that of Sakano et al.), was worse: their hole barriers were 0.38 eV off (0.73 for phosphorene), and a change of channel 0.41 eV, against 0.73 for predicting none. Beyond those, only the dichalcogenides of Mo and W, PtSe₂, InSe and GaSe were compared. The other properties, the metallic compounds and most of the other contacts weren't.", "properties": {"electron barrier": {"bar": "missed, with an error of 0.23 eV in a change of contact in spectra, against 0.20 for predicting no change, though it met the bar in devices and, over all the spectra, for a change of channel", "least_change_taken_as_resolved": "0.45 eV"}, "hole barrier": {"bar": "missed, with an error of 0.23 eV in a change of contact in spectra, against 0.20 for predicting no change, though it met the bar in devices and, over all the spectra, for a change of channel", "least_change_taken_as_resolved": "0.45 eV"}}, "failed": {"a barrier's change between two contacts, against spectra": "an error in a change of 0.23 eV, against a bar of 0.40 and 0.20 for predicting no change, though it beat that against devices"}}, "limits": "This is an ideal, clean and static contact to an undoped sheet, unlike a metal that is evaporated straight onto one. The free sheet's edges are moved rigidly, which leaves out the contact's screening of the gap and the mixing of their states. Barriers read from transistors can be far lower. Only pure Fe, Co and Ni have spin, and no charge density wave is looked for, though a contact's free top layer can relax into one. The sheet can shift one thin slab's work function by up to about 0.3 eV.", "caution": "Some of these results are doubtful; see the notes after them.", "definitions": "The electron barrier is the sheet's conduction edge less the Fermi level, and the hole barrier the Fermi level less its valence edge. The spacing is between the two facing planes of atoms. The work of separation parts the two without letting either relax.", "free_sheet": {"structure": "1T", "lattice_A": [3.792, 3.792], "ionisation_energy_eV": 6.015, "electron_affinity_eV": 4.972}, "values": {"electron_barrier_eV": 0.255, "hole_barrier_eV": 0.787, "work_function_of_slab_underside_eV": 4.228, "vacuum_level_change_on_adding_sheet_eV": 0.911, "rigid_work_of_separation_J_per_m2": 0.443, "spacing_between_outer_planes_A": 3.136}, "cells": [{"contact_thickness": "4 planes", "contact_strains": [0.0372, -0.028], "area_A2": 37.36, "weight": 0.5, "values": {"electron_barrier_eV": 0.257, "hole_barrier_eV": 0.786, "work_function_of_slab_underside_eV": 4.243, "vacuum_level_change_on_adding_sheet_eV": 0.894, "rigid_work_of_separation_J_per_m2": 0.451, "spacing_between_outer_planes_A": 3.136}, "largest_force_eV_per_A": 0.015, "structure_from_learned_potential": {"cell_A": [[0.0, 6.568, 0.0], [-5.688, -3.284, 0.0], [0.0, 0.0, 28.945]], "symbols": ["Zr", "Se", "Se", "Zr", "Se", "Se", "Zr", "Se", "Se", "Sn", "Sn", "Sn", "Sn", "Sn", "Sn", "Sn", "Sn", "Sn", "Sn", "Sn", "Sn", "Sn", "Sn", "Sn", "Sn"], "positions_A": [[-9.139, 0.458, 20.403], [-9.144, 2.657, 21.944], [-7.254, 1.565, 18.792], [-5.343, 0.457, 20.363], [-5.34, 2.635, 21.945], [-3.425, 1.564, 18.785], [-7.239, 3.745, 20.406], [-7.226, 5.943, 21.945], [-5.34, 4.819, 18.795], [-2.737, -1.556, 15.709], [0.134, 0.074, 15.698], [-2.23, 2.001, 15.692], [-5.111, 0.355, 15.684], [-0.001, 3.283, 12.782], [-2.845, 1.641, 12.782], [-4.979, -2.874, 12.781], [-2.135, -1.232, 12.781], [-2.847, 4.924, 9.883], [-0.002, 6.567, 9.883], [-2.136, 2.051, 9.883], [-4.98, 0.409, 9.883], [-0.004, 3.282, 7.001], [-2.848, 1.639, 7.001], [-4.981, 3.692, 7.0], [-2.137, 5.335, 7.0]]}, "structure_after_dft": {"cell_A": [[0.0, 6.568, 0.0], [-5.688, -3.284, 0.0], [0.0, 0.0, 28.945]], "symbols": ["Zr", "Se", "Se", "Zr", "Se", "Se", "Zr", "Se", "Se", "Sn", "Sn", "Sn", "Sn", "Sn", "Sn", "Sn", "Sn", "Sn", "Sn", "Sn", "Sn", "Sn", "Sn", "Sn", "Sn"], "positions_A": [[-9.133, 0.459, 20.417], [-9.145, 2.658, 21.954], [-7.255, 1.566, 18.8], [-5.341, 0.459, 20.365], [-5.338, 2.633, 21.955], [-3.422, 1.565, 18.799], [-7.235, 3.743, 20.419], [-7.22, 5.942, 21.954], [-5.338, 4.816, 18.807], [-2.767, -1.584, 15.678], [0.112, 0.054, 15.672], [-2.198, 2.006, 15.67], [-5.081, 0.365, 15.643], [-0.001, 3.283, 12.773], [-2.845, 1.641, 12.773], [-4.979, -2.874, 12.773], [-2.135, -1.232, 12.773], [-2.847, 4.924, 9.873], [-0.002, 6.567, 9.873], [-2.136, 2.051, 9.873], [-4.98, 0.409, 9.873], [-0.004, 3.282, 7.018], [-2.848, 1.639, 7.018], [-4.981, 3.692, 7.018], [-2.137, 5.335, 7.018]]}}, {"contact_thickness": "5 planes", "contact_strains": [0.0372, -0.028], "area_A2": 37.36, "weight": 0.5, "values": {"electron_barrier_eV": 0.253, "hole_barrier_eV": 0.789, "work_function_of_slab_underside_eV": 4.214, "vacuum_level_change_on_adding_sheet_eV": 0.928, "rigid_work_of_separation_J_per_m2": 0.434, "spacing_between_outer_planes_A": 3.136}, "largest_force_eV_per_A": 0.008, "structure_from_learned_potential": {"cell_A": [[0.0, 6.568, 0.0], [-5.688, -3.284, 0.0], [0.0, 0.0, 31.866]], "symbols": ["Zr", "Se", "Se", "Zr", "Se", "Se", "Zr", "Se", "Se", "Sn", "Sn", "Sn", "Sn", "Sn", "Sn", "Sn", "Sn", "Sn", "Sn", "Sn", "Sn", "Sn", "Sn", "Sn", "Sn", "Sn", "Sn", "Sn", "Sn"], "positions_A": [[-9.136, 0.459, 23.325], [-9.142, 2.659, 24.865], [-7.251, 1.566, 21.713], [-5.34, 0.458, 23.284], [-5.338, 2.636, 24.866], [-3.422, 1.566, 21.706], [-7.237, 3.746, 23.327], [-7.223, 5.945, 24.866], [-5.338, 4.82, 21.716], [-2.739, -1.557, 18.629], [0.135, 0.071, 18.618], [-2.232, 1.997, 18.615], [-5.116, 0.352, 18.605], [-0.001, 3.283, 15.701], [-2.845, 1.641, 15.701], [-4.979, -2.874, 15.7], [-2.135, -1.232, 15.7], [-2.847, 4.924, 12.8], [-0.002, 6.567, 12.8], [-2.136, 2.051, 12.799], [-4.98, 0.409, 12.799], [-0.004, 3.282, 9.881], [-2.848, 1.639, 9.881], [-4.981, 3.692, 9.88], [-2.137, 5.335, 9.88], [-2.849, 4.923, 7.001], [-0.005, 6.565, 7.001], [-2.138, 2.05, 7.0], [-4.982, 0.407, 7.0]]}, "structure_after_dft": {"cell_A": [[0.0, 6.568, 0.0], [-5.688, -3.284, 0.0], [0.0, 0.0, 31.866]], "symbols": ["Zr", "Se", "Se", "Zr", "Se", "Se", "Zr", "Se", "Se", "Sn", "Sn", "Sn", "Sn", "Sn", "Sn", "Sn", "Sn", "Sn", "Sn", "Sn", "Sn", "Sn", "Sn", "Sn", "Sn", "Sn", "Sn", "Sn", "Sn"], "positions_A": [[-9.139, 0.459, 23.322], [-9.149, 2.661, 24.855], [-7.26, 1.569, 21.699], [-5.344, 0.458, 23.253], [-5.339, 2.63, 24.857], [-3.421, 1.569, 21.697], [-7.239, 3.742, 23.32], [-7.217, 5.944, 24.852], [-5.339, 4.812, 21.706], [-2.756, -1.568, 18.583], [0.147, 0.06, 18.578], [-2.179, 2.004, 18.554], [-5.086, 0.37, 18.544], [-0.001, 3.283, 15.666], [-2.845, 1.641, 15.666], [-4.979, -2.874, 15.666], [-2.135, -1.232, 15.666], [-2.847, 4.924, 12.8], [-0.002, 6.567, 12.8], [-2.136, 2.051, 12.799], [-4.98, 0.409, 12.799], [-0.004, 3.282, 9.916], [-2.848, 1.639, 9.916], [-4.981, 3.692, 9.915], [-2.137, 5.335, 9.915], [-2.849, 4.923, 7.069], [-0.005, 6.565, 7.069], [-2.138, 2.05, 7.068], [-4.982, 0.407, 7.068]]}}], "notes_on_the_results": {"known_limit": "For monolayer ZrSe₂ on Sn(100), the barriers depend on where in the sheet its HSE06 edges are lined up. If r²SCAN+rVV10's potential is read at the face that is away from the contact, in place of the innermost atoms, the electron barrier is about 0.10 eV lower, and the hole barrier as much higher, which is 10% of the sheet's gap. Which reading is the better is untested here, so that is an uncertainty, and not a correction. Both come from the same runs of our DFT code, and differ because the contact doesn't shift the potential evenly through the sheet.", "notes": ["in the slab's own method the sheet's conduction edge lies at +0.08 eV from the Fermi level, so with 0.1 eV of smearing electrons enter that band and hold the Fermi level there; the electron barrier uses HSE06's edge with its spin–orbit shift, which lies at +0.18 eV from that one"]}, "run_times": ["starting structure from the learned potential PET-MAD, 2 runs (25 to 29 atoms): 16 s each on 16 vCPUs (AMD EPYC).", "r²SCAN+rVV10 relaxation in our DFT code, 2 runs (25 to 29 atoms): 117 to 258 s each on 16 vCPUs (Intel Xeon).", "r²SCAN+rVV10 single point in our DFT code, 2 runs (25 to 29 atoms): 87 to 105 s each on 16 vCPUs (AMD EPYC).", "r²SCAN+rVV10 single points on the whole and its two parts in our DFT code, 2 runs (25 to 29 atoms): 54 to 211 s each on 16 vCPUs (AMD EPYC, Intel Xeon)."]}